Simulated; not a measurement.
{"formula": "La3ZnAlS7", "space_group": "P6_3", "property": "point defect", "of": {"defect": "Si on Al's site"}, "method": {"name": "HSE06 supercell at one k-point, with the atoms held where r²SCAN left them after a search in PBEsol, and corrected for its size", "program": "VASP 6.6.1, with our DFT code for the band gap and the permittivities, and pydefect 0.10.1 for the correction"}, "notes": ["Charges from +1 to −1 were calculated, in a supercell of 48 atoms whose images lie 10.3 Å apart. There, at one mean-value k-point, away from Γ, VASP relaxed eleven defect structures with PBEsol, and then, with r²SCAN, the best at each charge that the defect held. A relaxation stops, often at its first step in the second functional, once it is predicted to gain under 4 meV more in the first or 8 meV in the second, and that gain is counted. One that runs out of steps may have up to 50 meV left. The size correction (after Kumagai and Oba) uses a static permittivity of 14.9 to 16.4 by axis.", "Only the nearest neighbours are listed, so longer bonds may be left out.", "The remaining notes are on the crystal's structure and ground state.", "The gap in r²SCAN is typically 20 to 30% too narrow, by our tests."], "caution": "Some of these results are doubtful; see the notes after them.", "values": {"host_band_gap_eV": 3.31, "stable_charges": [1, -1], "further_charges_may_be_stable": true, "transition_levels": [{"charges": "+1/-1", "above_valence_band_eV": 2.8, "below_conduction_band_eV": 0.51}]}, "structure": {"cell": {"a": 10.277, "c": 6.118}, "sites": [["La", "6c", 0.1377, 0.3752, 0], ["Zn", "2a", 0, 0, 0.0635], ["Al", "2b", "1/3", "2/3", 0.4189], ["S", "2b", "1/3", "2/3", 0.7827], ["S", "6c", 0.0927, 0.2486, 0.5334], ["S", "6c", 0.1037, 0.5831, 0.2723]], "relaxed_in": "r²SCAN", "starting_structure": "a calculated one from the Materials Project"}, "ground_state": {"method": "r²SCAN", "program": "our DFT code", "energy_above_hull_meV_per_atom": 7, "magnetic_order": "none"}, "notes_on_the_results": {"notes": ["VASP then ran HSE06 on four of the defect's structures and on the perfect cell, with the atoms held. Those are the states that were stable in r²SCAN or might become so, and the hybrid hasn't tested any other charge. The valence-band top is the perfect cell's highest level, moved by r²SCAN's step from its k-point to the true top, and the gap of 3.3 eV is HSE06's by our DFT code.", "As the Fermi level rises through the gap, the defect's charge goes from +1 to −1. (+1/−1) lies 2.80 eV above the valence-band top and 0.51 eV below the conduction-band bottom. It takes more than one electron at once, but there the charge 0 lies 0.05 eV higher, so near that a negative U isn't shown.", "Counting from the valence-band top, the study from r²SCAN's energies, in the same gap, has (+1/0) at 2.70 eV; (0/−1) at 2.81 eV. That study's energy at a charge of 0 isn't plain r²SCAN's, whose self-interaction tends to spread a carrier. The trapped electron's energy is taken from its orbital, as calculated in the same structure without that carrier. Not all of that study's levels are settled.", "At a charge of +1, it has 4 S at 2.13 Å, where Al had 4 S at 2.23 to 2.25 Å. At a charge of −1, it has 4 S at 2.14 Å, where Al had 4 S at 2.23 to 2.25 Å.", "With self-interaction taken out, the study in r²SCAN traps an electron 0.61 eV from the conduction-band bottom, at a charge of 0. Methods can differ by half an eV or more on such a carrier, even on one structure.", "Much of the conduction-band bottom lies on La, whose 4f levels r²SCAN misplaces, so the defect's levels are less sure than usual.", "HSE06 often makes so wide a gap too narrow, by a few tenths of an eV or, in the widest, by over 2 eV, so levels may lie further from one edge or both than is given, and one just inside the true gap may be missed.", "The remaining notes are on the crystal's structure and ground state.", "The crystal's relaxation moved far from the starting structure."], "on_the_method": {"known_error": "Twenty donors' levels were 0.13 eV from measured ones on average, but the eight deeper than 0.1 eV were 0.3 off and the worst 1.2."}}, "run_times": {"this_property": ["Our DFT code, r²SCAN single point (24 atoms, 36 k-points): 20 s on 4 vCPUs (AMD EPYC).", "Our DFT code, HSE06 single point with band energies (24 atoms, 36 k-points, bands at 4 k-points): 4.5 min on 32 vCPUs (AMD EPYC).", "Our DFT code, r²SCAN single point with band energies (24 atoms, 45 k-points, bands at 4 k-points): 27 s on 4 vCPUs (AMD EPYC).", "Our DFT code, r²SCAN DFPT Γ-point phonons, permittivity and Born charges with their ground state (24 atoms, 45 k-points, further k-points of its own for the field's response): 2.3 min on 16 vCPUs (AMD EPYC).", "pydefect, finite-size charge corrections, 17 runs: 2 to 4 s each on 4 vCPUs (AMD EPYC), summing to 48 s.", "Its runs, timed or not, include those on the perfect crystal, and the semilocal search for the defect's structures."]}}